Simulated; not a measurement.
{"formula": "Ca2LaPt3", "space_group": "Cmmm", "property": "electric field gradients and quadrupole couplings", "method": {"name": "r²SCAN", "program": "dft", "known_error": "These runs use's own PAW data, which differ from the ground state's."}, "notes": ["The gradients are for atoms at rest. Vzz is the tensor's principal value of largest size. A coupling is the size of eQVzz/h, for the isotope's tabulated quadrupole moment Q (Stone, IAEA, INDC(NDS)-0833, 2021). A site's number counts its element's sites in the structure's order.", "Spin–orbit coupling is left out, which can move the gradients at and beside Pt. In our tests it moved some heavy elements' by next to nothing, and Bi's in Bi₂Se₃ by over half."], "caution": "Some of these results are doubtful; see the notes after them.", "structure": {"cell": {"a": 5.021, "b": 15.018, "c": 7.038}, "sites": [["Ca", "2a", 0, 0, 0], ["Ca", "2d", 0, 0, 0.5], ["Ca", "4i", 0, 0.3333, 0], ["La", "4j", 0, 0.338, 0.5], ["Pt", "4l", 0, 0.5, 0.2439], ["Pt", "8n", 0, 0.1683, 0.2505]], "relaxed_in": "r²SCAN", "starting_structure": "a calculated one from the Alexandria database"}, "values": {"sites": {"Ca1": {"Vzz_1e21_V_per_m2": -0.53, "asymmetry": 0.21, "isotope": "43Ca", "quadrupole_coupling_size_MHz": 0.525, "highest_NQR_line_MHz": 0.112}, "Ca2": {"Vzz_1e21_V_per_m2": -0.63, "asymmetry": 0.46, "isotope": "43Ca", "quadrupole_coupling_size_MHz": 0.621, "highest_NQR_line_MHz": 0.13}, "Ca3": {"Vzz_1e21_V_per_m2": 0.79, "asymmetry": 0.4, "isotope": "43Ca", "quadrupole_coupling_size_MHz": 0.782, "highest_NQR_line_MHz": 0.165}, "La": {"Vzz_1e21_V_per_m2": null}, "Pt1": {"Vzz_1e21_V_per_m2": -6.23, "asymmetry": 0.98}, "Pt2": {"Vzz_1e21_V_per_m2": -3.68, "asymmetry": 0.55, "Vzz_axis": "towards a neighbouring Ca"}}}, "ground_state": {"method": "r²SCAN", "program": "dft", "energy_above_hull_meV_per_atom": 46, "magnetic_order": "none"}, "notes_on_the_results": {"notes": ["In 10²¹ V/m², Vzz comes out as −0.33 (asymmetry 0.81) at La. That isn't given as a value, since it changes much with the k-points.", "At Pt1, a coarser mesh of k-points changes the gradient by 6%.", "At Pt2, a coarser mesh of k-points changes the gradient by 17%.", "By Löwdin's projections in the DFT code, Pt1's d orbitals hold 9.16 electrons, and dxy + dx²−y² − (dxz + dyz)/2 − dz² is −0.04, with z along the axis of Vzz; Pt2's d orbitals hold 9.14 electrons, and dxy + dx²−y² − (dxz + dyz)/2 − dz² is −0.03, with z along the axis of Vzz. These counts move charge from anions to cations, so they compare only between sites with like neighbours, and to about 0.03 electron. A positive imbalance makes Vzz more positive, but uneven p orbitals, which aren't counted, often outweigh it.", "The gradient at Pt1 and Pt2 is what is left of large parts that cancel.", "At Ca1, Ca2 and Ca3, a coarser mesh of k-points may change the gradient by up to a quarter, or by 0.04 × 10²¹ V/m² where it is small.", "We haven't compared a gradient at Pt1 and Pt2 with measurement, so the known error doesn't cover it.", "Where the asymmetry is near 1, Vzz's sign and axis say little."]}, "run_times": {"this_property": ["r²SCAN single point with electric field gradients (12 atoms, 756 k-points): 81 s on 4 vCPUs (Intel Xeon).", "r²SCAN single point with electric field gradients on a coarser k-mesh as a check (12 atoms, 320 k-points): 72 s on 4 vCPUs (Intel Xeon).", "r²SCAN single point (12 atoms, 320 k-points): 57 s on 4 vCPUs (AMD EPYC).", "Together these used 14 vCPU-minutes."]}}